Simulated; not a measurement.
{"material": "amorphous SiO₂/largely crystalline HfO₂ with an oxide layer of 50% Sm and 50% V", "family": "dipole layers between amorphous silica and largely crystalline hafnia", "design": {"dopant": "Sm", "codopant": "V", "share": 50}, "added_cations_1e14_per_cm2": {"Sm": 3.63, "V": 3.63}, "method": "Learned potentials made this structure. NEP89 quenched the two films, and PET-MAD relaxed them, and then, with every mass set to 25 u, melted the middle of the stack at 5000 K, held it at 3200 K for 4.5 ps, cooled it to 1400 K in 9 ps and then to 100 K, and relaxed it. r²SCAN in our DFT code at 500 eV (PAW, Γ point, dipole correction) then relaxed it for up to 12 steps, towards 0.12 eV/Å. Atoms tagged 0 stayed where the potentials put them, and those tagged 2 moved as one body. The undoped stacks' and crystalline oxides' values were calculated beforehand in our DFT code, with the same PAW files. A threshold shift is the vacuum step of a blank, which is the same stack with a layer of HfO₂, less this stack's. The learned potential is poor for open 4f shells, so it melted Y in place of Sm, and only the DFT relaxation tells the two apart. There Sm is trivalent, with its 4f electrons held in the core, so their levels are left out of the gap.", "check_against_measurements": "This method missed its check: for six elements, differences between mean shifts were 0.32 V off, where 0.25 was allowed and predicting no change gives 0.44. That supports a large change's direction, and not its size. The other quantities are unchecked. No measured shift was compared for Sm. No measured shift was compared for V.", "limits": "There is no silicon channel, gate metal or fixed charge, and the layer was put at the interface by hand. The potentials have no explicit long-range electrostatics. PET-MAD's energies favour large dipoles more than r²SCAN's do, so it probably exaggerates differences between layers. The slab's free faces can set its gap. The melt's height is fixed by an assumed volume for each oxide, which the added thickness mostly repeats.", "note": "This is one small glass. Its step scatters from glass to glass by 0.6 to 1.2 V, depending on the layer, so only the mean of many is a prediction. A state's shares are as our DFT code divides it among the atoms, and another division would give other shares.", "caution": "Some of these results are doubtful; see the notes after them.", "zero_of_the_shifts": "The blank only adds HfO₂ to HfO₂, which should shift nothing, yet its vacuum step lies 0.26 ± 0.05 V from that of the stack with no layer, for an unknown cause. So the zero of these shifts is unsure by about that much, and those from the blank were mostly more negative than the measured ones. This layer's mean shift is negative from the blank and positive from the stack with no layer, so the calculation doesn't show which way it moves a threshold.", "threshold_shift_of_all_cells_V": {"mean": -0.241, "standard_error": 0.066, "cells": 127, "mean_from_the_stack_with_no_layer": 0.026}, "r2SCAN": {"vacuum_step_hafnia_less_silica_eV": -0.868, "slab_gap_eV": 1.895, "highest_filled_state_shares": {"Si": 0.0, "O": 0.96, "Hf": 0.04, "Sm": 0.0, "V": 0.0}, "lowest_empty_state_shares": {"Si": 0.0, "O": 0.25, "Hf": 0.02, "Sm": 0.0, "V": 0.73}, "threshold_shift_V": -1.065, "largest_force_left_eV_per_angstrom": 0.114, "dopants": {"Sm": {"effective_coordination_number": 5.0, "oxygen_bond_angstrom": 2.293, "share_of_its_oxygens_on_Si": 0.47, "share_of_its_oxygens_on_Hf": 0.21}, "V": {"effective_coordination_number": 3.87, "oxygen_bond_angstrom": 1.736, "share_of_its_oxygens_on_Si": 0.19, "share_of_its_oxygens_on_Hf": 0.44}}, "Si_O_Si_bridges": 41, "oxygens_on_one_Si": 14, "O_O_bonds": 0}, "structure_from_the_learned_potentials": {"cell_angstrom": [10.5, 10.5, 30.0], "elements": "Si O O O O Si Si O O O Si O Si O O Si Si O Si Si O O O O O O O Si O O Si O O O O O O O Si O Si Si O O Si O Si O O O O Si O O O O Si O O O Si O O Si O O Si O O Si Si Si O Hf Hf O O O O O O O O Hf O Hf O O O O O Hf O Hf O Hf O O O O O Hf Hf O O Hf Hf O O O O O Hf Hf O O O O Hf Hf O O O O Hf Hf O O O O Hf Hf O O Hf Hf O Hf Hf O O O Hf O O O O Sm O O O O O O Sm V V O O V O V Sm O O O O Sm", "tags": "000001011011011100101010101100101100001101100101011011011110000110100100221222121111112221212121122121112212111222111122122112111222222112212211111111111111111111111111", "positions_angstrom": [[2.89, 8.423, 5.971], [7.888, 6.806, 6.319], [8.286, 2.009, 7.297], [9.665, 8.575, 5.823], [4.387, 8.602, 5.395], [6.739, 4.042, 11.729], [6.776, 9.222, 8.852], [3.969, 2.996, 10.152], [0.294, 4.917, 13.006], [8.072, 8.752, 7.988], [7.733, 8.068, 13.126], [10.353, 5.914, 10.608], [1.938, 3.24, 7.038], [7.331, 10.383, 9.85], [6.334, 7.542, 12.409], [9.152, 4.984, 9.985], [1.843, 8.073, 8.512], [3.144, 2.26, 6.558], [4.419, 5.491, 16.388], [1.388, 6.0, 6.512], [6.37, 2.686, 10.844], [4.971, 0.527, 5.806], [3.315, 5.911, 17.497], [1.742, 9.541, 5.613], [7.831, 4.992, 10.921], [8.966, 5.626, 8.507], [8.472, 9.039, 11.996], [4.067, 0.126, 16.615], [0.643, 9.047, 7.971], [0.4, 2.81, 6.734], [10.246, 1.933, 10.272], [2.182, 4.626, 6.275], [4.071, 8.747, 11.804], [5.401, 4.822, 12.032], [7.006, 9.18, 5.56], [5.868, 2.868, 6.25], [1.496, 6.551, 8.044], [10.315, 5.756, 6.215], [2.957, 7.662, 11.235], [6.132, 8.123, 9.859], [8.16, 8.385, 6.394], [7.988, 0.004, 11.376], [7.478, 3.728, 13.188], [10.125, 0.452, 6.343], [8.85, 5.644, 6.884], [1.327, 2.096, 10.738], [0.329, 9.528, 6.433], [2.04, 8.286, 10.076], [4.987, 1.571, 8.309], [9.3, 1.013, 11.208], [10.059, 5.34, 15.899], [9.874, 1.693, 7.315], [8.559, 6.758, 13.572], [1.945, 6.804, 12.186], [2.157, 7.042, 5.535], [4.157, 6.663, 10.732], [5.333, 7.742, 11.195], [2.127, 4.513, 11.154], [3.933, 5.654, 14.877], [5.635, 9.435, 7.725], [4.702, 1.822, 6.717], [6.578, 3.609, 8.611], [3.113, 8.473, 7.588], [0.953, 5.562, 11.723], [1.222, 7.503, 16.546], [1.97, 3.516, 8.623], [2.361, 3.222, 10.145], [10.328, 1.296, 8.8], [8.047, 4.34, 6.42], [5.467, 2.688, 9.478], [7.188, 3.207, 7.142], [5.518, 9.542, 6.112], [3.561, 2.11, 22.777], [0.06, 0.64, 24.17], [8.766, 2.148, 19.22], [7.056, 2.11, 22.782], [5.306, 4.597, 24.547], [5.312, 7.038, 24.598], [7.172, 9.158, 18.529], [5.312, 9.847, 24.543], [7.441, 4.717, 15.454], [8.793, 3.387, 20.837], [9.823, 1.287, 17.521], [10.468, 4.922, 20.346], [1.73, 2.617, 16.861], [1.992, 2.316, 19.234], [0.058, 4.638, 22.59], [0.055, 7.361, 22.785], [0.066, 9.889, 22.586], [3.561, 3.651, 18.946], [1.813, 9.844, 24.541], [10.183, 3.114, 16.647], [3.558, 4.638, 22.591], [3.659, 4.906, 20.537], [0.059, 2.112, 22.784], [6.929, 5.098, 20.598], [1.853, 8.674, 21.029], [3.559, 7.359, 22.787], [8.807, 4.597, 24.545], [5.241, 6.111, 20.542], [7.063, 7.357, 22.778], [0.083, 9.573, 20.44], [5.22, 2.402, 19.017], [2.535, 10.435, 17.084], [1.813, 1.786, 24.593], [3.562, 0.64, 24.168], [3.483, 9.809, 20.41], [8.805, 7.042, 24.605], [0.945, 0.739, 14.99], [3.483, 8.552, 18.895], [5.355, 9.204, 20.892], [3.565, 9.884, 22.586], [7.059, 5.891, 24.174], [8.807, 3.227, 23.072], [5.341, 3.497, 20.953], [1.842, 3.436, 20.925], [5.047, 2.897, 13.838], [6.857, 0.499, 12.383], [7.058, 0.642, 24.172], [8.808, 8.477, 23.07], [0.149, 3.377, 18.958], [1.806, 4.594, 24.546], [8.813, 9.85, 24.538], [8.367, 3.495, 17.544], [9.091, 4.835, 14.064], [1.808, 8.475, 23.069], [9.14, 0.481, 20.156], [5.778, 6.322, 16.826], [3.814, 1.247, 19.892], [5.307, 1.79, 24.6], [5.308, 3.229, 23.072], [5.312, 8.475, 23.071], [1.803, 7.036, 24.599], [7.059, 9.887, 22.589], [0.054, 5.89, 24.175], [2.125, 7.229, 18.505], [1.397, 0.588, 19.971], [1.81, 3.228, 23.07], [3.556, 5.889, 24.177], [6.892, 1.397, 19.558], [8.807, 1.79, 24.599], [7.06, 4.635, 22.59], [7.246, 9.85, 20.294], [6.854, 1.824, 15.312], [9.675, 3.446, 10.045], [7.221, 8.93, 14.428], [9.265, 8.194, 16.489], [5.828, 0.178, 14.156], [6.424, 4.253, 18.771], [8.757, 5.882, 20.438], [8.081, 6.201, 17.635], [9.649, 3.046, 14.835], [4.849, 1.249, 17.466], [2.316, 2.924, 14.135], [3.633, 4.534, 13.131], [2.206, 1.764, 15.309], [10.21, 6.78, 16.886], [5.267, 3.968, 16.374], [0.537, 8.737, 18.689], [7.14, 4.926, 17.23], [1.936, 5.963, 20.158], [6.286, 3.295, 14.866], [0.394, 9.908, 16.837], [0.128, 6.089, 18.424], [3.792, 0.878, 15.108], [8.784, 8.651, 20.975], [5.119, 9.498, 16.123], [6.914, 8.239, 16.678]]}, "structure_after_r2SCAN": {"cell_angstrom": [10.5, 10.5, 30.0], "elements": "Si O O O O Si Si O O O Si O Si O O Si Si O Si Si O O O O O O O Si O O Si O O O O O O O Si O Si Si O O Si O Si O O O O Si O O O O Si O O O Si O O Si O O Si O O Si Si Si O Hf Hf O O O O O O O O Hf O Hf O O O O O Hf O Hf O Hf O O O O O Hf Hf O O Hf Hf O O O O O Hf Hf O O O O Hf Hf O O O O Hf Hf O O O O Hf Hf O O Hf Hf O Hf Hf O O O Hf O O O O Sm O O O O O O Sm V V O O V O V Sm O O O O Sm", "tags": "000001011011011100101010101100101100001101100101011011011110000110100100221222121111112221212121122121112212111222111122122112111222222112212211111111111111111111111111", "positions_angstrom": [[2.89, 8.423, 5.971], [7.888, 6.806, 6.319], [8.286, 2.009, 7.297], [9.665, 8.575, 5.823], [4.387, 8.602, 5.395], [6.819, 4.018, 11.714], [6.776, 9.222, 8.852], [4.002, 3.013, 10.154], [0.406, 4.873, 12.974], [8.072, 8.752, 7.988], [7.863, 8.023, 13.05], [10.383, 5.946, 10.602], [1.938, 3.24, 7.038], [7.376, 10.392, 9.806], [6.4, 7.557, 12.407], [9.208, 4.988, 9.976], [1.843, 8.073, 8.512], [3.144, 2.26, 6.558], [4.577, 5.398, 16.448], [1.388, 6.0, 6.512], [6.399, 2.672, 10.834], [4.971, 0.527, 5.806], [3.491, 5.796, 17.578], [1.742, 9.541, 5.613], [7.886, 4.972, 10.89], [8.966, 5.626, 8.507], [8.558, 8.988, 11.886], [4.207, 0.044, 16.596], [0.643, 9.047, 7.971], [0.4, 2.81, 6.734], [10.314, 1.937, 10.268], [2.182, 4.626, 6.275], [4.119, 8.744, 11.815], [5.521, 4.849, 12.041], [7.006, 9.18, 5.56], [5.868, 2.868, 6.25], [1.496, 6.551, 8.044], [10.315, 5.756, 6.215], [3.002, 7.673, 11.238], [6.138, 8.134, 9.864], [8.16, 8.385, 6.394], [8.095, -0.028, 11.305], [7.59, 3.672, 13.142], [10.125, 0.452, 6.343], [8.85, 5.644, 6.884], [1.395, 2.088, 10.729], [0.329, 9.528, 6.433], [2.089, 8.285, 10.068], [4.987, 1.571, 8.309], [9.404, 0.979, 11.192], [10.25, 5.254, 15.828], [9.874, 1.693, 7.315], [8.676, 6.692, 13.45], [1.978, 6.823, 12.182], [2.157, 7.042, 5.535], [4.194, 6.648, 10.758], [5.374, 7.73, 11.211], [2.157, 4.558, 11.074], [4.093, 5.665, 14.95], [5.635, 9.435, 7.725], [4.702, 1.822, 6.717], [6.578, 3.609, 8.611], [3.113, 8.473, 7.588], [0.997, 5.576, 11.693], [1.462, 7.373, 16.53], [1.97, 3.516, 8.623], [2.396, 3.234, 10.132], [10.328, 1.296, 8.8], [8.047, 4.34, 6.42], [5.488, 2.685, 9.478], [7.188, 3.207, 7.142], [5.518, 9.542, 6.112], [3.804, 2.039, 22.716], [0.304, 0.569, 24.11], [8.973, 2.079, 19.166], [7.3, 2.039, 22.721], [5.549, 4.526, 24.486], [5.555, 6.968, 24.537], [7.463, 9.149, 18.481], [5.556, 9.776, 24.482], [7.554, 4.689, 15.407], [9.023, 3.327, 20.775], [9.951, 1.243, 17.434], [10.686, 4.829, 20.306], [1.905, 2.572, 16.768], [2.204, 2.237, 19.19], [0.301, 4.567, 22.529], [0.298, 7.29, 22.724], [0.309, 9.818, 22.525], [3.783, 3.548, 18.888], [2.057, 9.773, 24.48], [10.361, 3.048, 16.571], [3.801, 4.568, 22.531], [3.896, 4.822, 20.474], [0.302, 2.042, 22.723], [7.172, 5.027, 20.555], [2.096, 8.589, 20.955], [3.802, 7.288, 22.727], [9.05, 4.527, 24.485], [5.475, 6.027, 20.475], [7.306, 7.286, 22.718], [0.315, 9.51, 20.4], [5.431, 2.307, 18.965], [2.685, 10.406, 17.086], [2.056, 1.715, 24.533], [3.805, 0.569, 24.108], [3.729, 9.727, 20.349], [9.048, 6.971, 24.544], [1.097, 0.674, 14.905], [3.704, 8.492, 18.81], [5.597, 9.127, 20.823], [3.808, 9.813, 22.526], [7.302, 5.82, 24.113], [9.05, 3.157, 23.012], [5.562, 3.422, 20.895], [2.067, 3.342, 20.865], [5.161, 2.88, 13.813], [6.988, 0.512, 12.298], [7.301, 0.571, 24.112], [9.052, 8.406, 23.009], [0.359, 3.275, 18.896], [2.05, 4.523, 24.485], [9.056, 9.78, 24.477], [8.564, 3.445, 17.469], [9.198, 4.766, 14.026], [2.052, 8.404, 23.009], [9.39, 0.439, 20.109], [5.948, 6.194, 16.897], [4.044, 1.167, 19.86], [5.55, 1.72, 24.539], [5.551, 3.159, 23.011], [5.555, 8.405, 23.01], [2.046, 6.965, 24.539], [7.303, 9.816, 22.528], [0.297, 5.819, 24.115], [2.309, 7.174, 18.542], [1.628, 0.489, 19.868], [2.053, 3.157, 23.009], [3.799, 5.818, 24.116], [7.109, 1.328, 19.522], [9.05, 1.719, 24.538], [7.303, 4.564, 22.53], [7.486, 9.812, 20.26], [6.991, 1.794, 15.28], [9.76, 3.457, 10.047], [7.43, 8.898, 14.362], [9.477, 8.034, 16.394], [5.912, 0.119, 14.076], [6.647, 4.151, 18.743], [8.995, 5.817, 20.422], [8.286, 6.11, 17.641], [9.77, 2.981, 14.769], [5.057, 1.13, 17.426], [2.433, 2.845, 14.043], [3.678, 4.583, 13.132], [2.346, 1.706, 15.238], [10.449, 6.663, 16.85], [5.391, 3.867, 16.37], [0.71, 8.606, 18.662], [7.348, 4.849, 17.227], [2.146, 5.875, 20.157], [6.402, 3.258, 14.851], [0.508, 9.826, 16.76], [0.315, 5.962, 18.391], [3.919, 0.83, 15.102], [9.019, 8.601, 20.917], [5.206, 9.389, 16.064], [7.085, 8.152, 16.635]]}, "notes_on_the_results": {"known_limit": "Where our DFT code holds a lanthanide's 4f shell in the core, it uses pslibrary's PAW files with an added f projector. That projector was set by agreement with VASP, so a repeat in VASP isn't wholly independent. "}, "run_times": ["melt and quench of 2 cells with the learned potential PET-MAD, 64 runs (168 atoms): 2,203 to 5,305 s each on 4 vCPUs (AMD EPYC, Intel Xeon).", "r²SCAN relaxation in our DFT code, 128 runs (168 atoms): 153 to 782 s each on 16 vCPUs (AMD EPYC, Intel Xeon).", "HSE06 single point in our DFT code, 4 runs (168 atoms): 536 to 917 s each on 16 vCPUs (AMD EPYC)."]}